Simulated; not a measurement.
{"formula": "Ac2(CN2)NI", "space_group": "Cmmm", "property": "electric field gradients and quadrupole couplings", "method": {"name": "r²SCAN", "program": "dft", "known_error": "In our tests on 74 crystals, 83 quadrupole couplings of various elements lay typically 10% from the measured ones, and within 25% four times in five, though small ones can be far off."}, "notes": ["The gradients are for atoms at rest. Vzz is the tensor's principal value of largest size. A coupling is the size of eQVzz/h, for the isotope's tabulated quadrupole moment Q (Stone, IAEA, INDC(NDS)-0833, 2021). A site's number counts its element's sites in the structure's order.", "Spin–orbit coupling is left out, which can move the gradients at and beside I. In our tests it moved some heavy elements' by next to nothing, and Bi's in Bi₂Se₃ by over half.", "We haven't compared a gradient at Ac1 and Ac2 with measurement, so the known error doesn't cover it.", "The remaining notes are on the crystal's structure and ground state.", "The gap in r²SCAN is typically 20 to 30% too narrow, by our tests."], "structure": {"cell": {"a": 10.151, "b": 14.368, "c": 4.165}, "sites": [["Ac", "4g", 0.2213, 0, 0], ["Ac", "4j", 0, 0.3641, 0.5], ["C", "4e", 0.25, 0.25, 0], ["N", "4h", 0.3488, 0, 0.5], ["N", "8p", 0.1776, 0.319, 0], ["I", "4j", 0, 0.1283, 0.5]], "relaxed_in": "r²SCAN", "starting_structure": "a guess, made by putting other elements into a structure that a learned potential had relaxed, and scaling its cell"}, "values": {"sites": {"Ac1": {"Vzz_1e21_V_per_m2": -34.4, "asymmetry": 0.56}, "Ac2": {"Vzz_1e21_V_per_m2": 28.9, "asymmetry": 0.18}, "C": {"Vzz_1e21_V_per_m2": -3.96, "asymmetry": 0.04}, "N1": {"Vzz_1e21_V_per_m2": 1.31, "asymmetry": 0.1, "isotope": "14N", "quadrupole_coupling_size_MHz": 0.646, "highest_NQR_line_MHz": 0.501}, "N2": {"Vzz_1e21_V_per_m2": 1.74, "asymmetry": 0.22, "isotope": "14N", "quadrupole_coupling_size_MHz": 0.861, "highest_NQR_line_MHz": 0.694}, "I": {"Vzz_1e21_V_per_m2": 3.04, "asymmetry": 0.31, "Vzz_axis": "along c", "isotope": "127I", "quadrupole_coupling_size_MHz": 50.6, "highest_NQR_line_MHz": 14.9}}}, "ground_state": {"method": "r²SCAN", "program": "dft", "energy_above_hull_meV_per_atom": 0, "magnetic_order": "none"}, "notes_on_the_results": {"notes": ["By Löwdin's projections, I's p orbital along the axis of Vzz holds 1.74 electrons, and the two across it 1.73 each on average. These counts move charge from anions to cations, so they compare only between sites with like neighbours, and to about 0.03 electron. In our tests an imbalance of under 0.2 electron followed the gradient poorly."]}, "run_times": {"this_property": ["r²SCAN single point with electric field gradients (14 atoms, 144 k-points): 49 s on 4 vCPUs (Intel Xeon).", "r²SCAN single point (14 atoms, 144 k-points): 83 s on 4 vCPUs (Intel Xeon).", "Together these used 8.8 vCPU-minutes."]}}